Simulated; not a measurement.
{"formula": "Ca2PtGa3", "space_group": "Cm", "property": "Bader charges", "method": {"name": "r²SCAN, with Bader's analysis of the density", "program": "our DFT code", "known_error": "In our tests on over 100 crystals, our DFT code's and VASP's mean charges of an element differed by 0.01 e in the median, and by about 0.3 e at most, in perchlorates, where our DFT code's match a calculation with all the electrons."}, "notes": ["Sites are numbered by element in the order of the structure's list, and are given only where an element's atoms differ by 0.05 e or more.", "A Bader charge is not an oxidation state: in a salt it's usually smaller, and in an alloy it also counts how the atoms share the space.", "Our own script averages the atoms' charges, and gives any maximum of the density on a bond between two like atoms of a non-metal or metalloid to those atoms.", "Electrons between the atoms, as in an electride, count as an atom's unless the density has a maximum there.", "The values leave out spin–orbit coupling."], "structure": {"cell": {"a": 10.502, "b": 4.376, "c": 7.217, "beta": 131.93}, "sites": [["Ca", "2a", 0, 0, 0], ["Ca", "2a", 0.105, 0, 0.6039], ["Pt", "2a", 0.391, 0, 0.5897], ["Ga", "2a", 0.3839, 0, 0.2088], ["Ga", "2a", 0.7039, 0, 0.0068], ["Ga", "2a", 0.7248, 0, 0.4087]], "relaxed_in": "r²SCAN", "starting_structure": "a calculated one from the Alexandria database"}, "values": {"mean_charges_e": {"Ca": 1.38, "Pt": -1.61, "Ga": -0.38}, "charges_of_unlike_sites_e": {"Ga1": -0.47, "Ga2": -0.51, "Ga3": -0.17}, "mean_basin_volumes_Å3": {"Ca": 13.8, "Pt": 29.5, "Ga": 22.1}}, "ground_state": {"method": "r²SCAN", "program": "our DFT code", "energy_above_hull_meV_per_atom": 2, "magnetic_order": "none"}, "run_times": {"this_property": ["Our DFT code, r²SCAN single point with Bader charges (6 atoms, 768 k-points): 57 s on 4 vCPUs (AMD EPYC)."]}}